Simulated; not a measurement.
{"material": "amorphous Hf₀.₇Al₀.₃O₁.₃₅N₀.₃₄ on GaN", "family": "amorphous insulators on GaN and silicon carbide", "design": {"channel": "GaN", "host": "Hf", "guest": "Al", "share": 0.3, "nitrogen": 0.2}, "what": "one periodic stack of amorphous Hf₀.₇Al₀.₃O₁.₃₅N₀.₃₄ and GaN(0001), with two interfaces", "formula": "Al13Ga120Hf30H18N137O63", "method": "Quenched from the melt with the learned potential PET-MAD, and partly relaxed in r²SCAN with the channel's inner planes held. The barriers use this stack's line-up, HSE06 edges for the channel, and dielectric-dependent PBE0 edges for the vibrating glass. The channel is two mirrored halves, whose backs are capped with hydrogen and face each other across a gap.", "check_against_measurements": {"summary": "Barriers for holes were compared with 18 photoemission values from three groups, mostly of simple oxides on GaN. A change of insulator within one group's values was 0.63 eV off, against 1.03 eV for predicting no change, but among the metal oxides alone it was hardly better than predicting no change. Barriers for electrons failed the same check (1.6 eV off, no better than no change), and oxynitrides, the interface's own dipole and the other properties are unchecked.", "properties": {"barrier for holes": {"bar": "missed, with an error in a change of 0.63 eV, where 0.5 was allowed and predicting no change gives 1.03", "least_change_taken_as_resolved": "0.65 eV"}}, "failed": {"barrier for electrons": "an error in a change of 1.63 eV, against a bar of 0.50 and 1.60 for predicting no change"}}, "known_limit": "Against 12 measured cases on GaN and SiC, ten of this method's conduction edges were within about 0.8 eV, as often high as low. MgO's was about 3 eV too low, and that of an oxide of Al and Ti 1.5 eV too high. So a change in the barrier for electrons between insulators was no better than predicting none.", "caveats": ["By our own rule, a cell is partly crystallised if its cations' strongest Bragg peak is over half a perfect crystal's. Glassy ones have 0.15 to 0.4 of it, and some lie between.", "The hybrid's gaps of these glasses can miss those of real films by about 2 eV either way. Silica's is 9.9 eV against a measured 8.9 (Afanas'ev and Stesmans, 2000), and MgO's barriers on GaN are 2.3 eV for holes and 0.1 for electrons, against a measured 1.2 and 2.8 (Supardan and colleagues, 2019)."], "against_photoemission": "This very pair wasn't compared. In the check's HfO₂ on GaN, the barrier for holes is 0.31 eV above the median of 2 series of measurements (whose values span 1.3 eV). Nitrogen moves the valence edge, and this design may miss by another amount.", "quench_ps": 13.8, "partly_crystallised": false, "strongest_bragg_peak_of_the_cations": 0.296, "barriers_ev": {"electrons": 1.599, "holes": 0.142}, "r2scan_gap_at_one_k_point_ev": 1.714, "largest_force_left_ev_angstrom": 0.124, "structure_from_learned_potential": {"lattice_angstrom": [[9.567, 5.524, 0.0], [-9.567, 5.524, 0.0], [0.0, 0.0, 45.087]], "sites_fractional": [["Ga", 0.9931, 0.4997, 0.6203], ["Ga", 0.1662, 0.8326, 0.6205], ["Ga", 0.0029, 0.9993, 0.6246], ["Ga", 0.1641, 0.3365, 0.6217], ["Ga", 0.3336, 0.673, 0.6186], ["Ga", 0.3336, 0.1691, 0.6248], ["Ga", 0.4948, 0.5014, 0.6234], ["Ga", 0.6701, 0.8349, 0.6235], ["Ga", 0.4972, 0.9994, 0.626], ["Ga", 0.6636, 0.3327, 0.6181], ["Ga", 0.8286, 0.6648, 0.6216], ["Ga", 0.8337, 0.1625, 0.6211], ["N", 0.162, 0.6638, 0.6067], ["N", 0.333, 0.0019, 0.6083], ["N", 0.1661, 0.1696, 0.6094], ["N", 0.3307, 0.5012, 0.6081], ["N", 0.5056, 0.8391, 0.6086], ["N", 0.4953, 0.3367, 0.6078], ["N", 0.6622, 0.6654, 0.6088], ["N", 0.8358, 0.9973, 0.6081], ["N", 0.6655, 0.1625, 0.6085], ["N", 0.8296, 0.5021, 0.6064], ["N", 0.9969, 0.8314, 0.6083], ["N", 0.9979, 0.3333, 0.6076], ["Ga", 0.1657, 0.6664, 0.5637], ["Ga", 0.3343, 0.001, 0.5653], ["Ga", 0.1668, 0.1665, 0.5655], ["Ga", 0.3333, 0.4995, 0.5645], ["Ga", 0.5023, 0.8359, 0.565], ["Ga", 0.4979, 0.3336, 0.5647], ["Ga", 0.6657, 0.6664, 0.565], ["Ga", 0.834, 0.9991, 0.5649], ["Ga", 0.666, 0.1646, 0.5649], ["Ga", 0.8332, 0.5009, 0.5636], ["Ga", 0.9995, 0.8335, 0.5649], ["Ga", 0.9999, 0.3331, 0.5643], ["N", 0.0, 0.5, 0.5505], ["N", 0.1667, 0.8333, 0.5505], ["N", 0.0, 0.0, 0.5505], ["N", 0.1667, 0.3333, 0.5505], ["N", 0.3333, 0.6667, 0.5505], ["N", 0.3333, 0.1667, 0.5505], ["N", 0.5, 0.5, 0.5505], ["N", 0.6667, 0.8333, 0.5505], ["N", 0.5, 0.0, 0.5505], ["N", 0.6667, 0.3333, 0.5505], ["N", 0.8333, 0.6667, 0.5505], ["N", 0.8333, 0.1667, 0.5505], ["Ga", 0.0, 0.5, 0.5071], ["Ga", 0.1667, 0.8333, 0.5071], ["Ga", 0.0, 0.0, 0.5071], ["Ga", 0.1667, 0.3333, 0.5071], ["Ga", 0.3333, 0.6667, 0.5071], ["Ga", 0.3333, 0.1667, 0.5071], ["Ga", 0.5, 0.5, 0.5071], ["Ga", 0.6667, 0.8333, 0.5071], ["Ga", 0.5, 0.0, 0.5071], ["Ga", 0.6667, 0.3333, 0.5071], ["Ga", 0.8333, 0.6667, 0.5071], ["Ga", 0.8333, 0.1667, 0.5071], ["N", 0.1667, 0.6667, 0.4929], ["N", 0.3333, 1.0, 0.4929], ["N", 0.1667, 0.1667, 0.4929], ["N", 0.3333, 0.5, 0.4929], ["N", 0.5, 0.8333, 0.4929], ["N", 0.5, 0.3333, 0.4929], ["N", 0.6667, 0.6667, 0.4929], ["N", 0.8333, 1.0, 0.4929], ["N", 0.6667, 0.1667, 0.4929], ["N", 0.8333, 0.5, 0.4929], ["N", 0.0, 0.8333, 0.4929], ["N", 1.0, 0.3333, 0.4929], ["Ga", 0.1667, 0.6667, 0.4495], ["Ga", 0.3333, 1.0, 0.4495], ["Ga", 0.1667, 0.1667, 0.4495], ["Ga", 0.3333, 0.5, 0.4495], ["Ga", 0.5, 0.8333, 0.4495], ["Ga", 0.5, 0.3333, 0.4495], ["Ga", 0.6667, 0.6667, 0.4495], ["Ga", 0.8333, 1.0, 0.4495], ["Ga", 0.6667, 0.1667, 0.4495], ["Ga", 0.8333, 0.5, 0.4495], ["Ga", 0.0, 0.8333, 0.4495], ["Ga", 1.0, 0.3333, 0.4495], ["N", 0.0, 0.5, 0.4353], ["N", 0.1667, 0.8333, 0.4353], ["N", 0.0, 0.0, 0.4353], ["N", 0.1667, 0.3333, 0.4353], ["N", 0.3333, 0.6667, 0.4353], ["N", 0.3333, 0.1667, 0.4353], ["N", 0.5, 0.5, 0.4353], ["N", 0.6667, 0.8333, 0.4353], ["N", 0.5, 0.0, 0.4353], ["N", 0.6667, 0.3333, 0.4353], ["N", 0.8333, 0.6667, 0.4353], ["N", 0.8333, 0.1667, 0.4353], ["Ga", 0.0, 0.5, 0.3919], ["Ga", 0.1667, 0.8333, 0.3919], ["Ga", 0.0, 0.0, 0.3919], ["Ga", 0.1667, 0.3333, 0.3919], ["Ga", 0.3333, 0.6667, 0.3919], ["Ga", 0.3333, 0.1667, 0.3919], ["Ga", 0.5, 0.5, 0.3919], ["Ga", 0.6667, 0.8333, 0.3919], ["Ga", 0.5, 0.0, 0.3919], ["Ga", 0.6667, 0.3333, 0.3919], ["Ga", 0.8333, 0.6667, 0.3919], ["Ga", 0.8333, 0.1667, 0.3919], ["N", 0.1667, 0.6667, 0.3777], ["N", 0.3333, 1.0, 0.3777], ["N", 0.1667, 0.1667, 0.3777], ["N", 0.3333, 0.5, 0.3777], ["N", 0.5, 0.8333, 0.3777], ["N", 0.5, 0.3333, 0.3777], ["N", 0.6667, 0.6667, 0.3777], ["N", 0.8333, 1.0, 0.3777], ["N", 0.6667, 0.1667, 0.3777], ["N", 0.8333, 0.5, 0.3777], ["N", 0.0, 0.8333, 0.3777], ["N", 1.0, 0.3333, 0.3777], ["H", 0.3333, 1.0, 0.3551], ["H", 0.1667, 0.1667, 0.3551], ["H", 0.3333, 0.5, 0.3551], ["H", 0.5, 0.8333, 0.3551], ["H", 0.6667, 0.6667, 0.3551], ["H", 0.6667, 0.1667, 0.3551], ["H", 0.8333, 0.5, 0.3551], ["H", 0.0, 0.8333, 0.3551], ["H", 1.0, 0.3333, 0.3551], ["Ga", 0.9987, 0.5033, 0.0004], ["Ga", 0.1652, 0.8367, 0.0002], ["Ga", 0.9979, 0.0007, 0.9998], ["Ga", 0.1633, 0.333, 0.0003], ["Ga", 0.3284, 0.6689, 0.0038], ["Ga", 0.3322, 0.1645, 0.9992], ["Ga", 0.4952, 0.4973, 0.0014], ["Ga", 0.6654, 0.8312, 0.0001], ["Ga", 0.5019, 0.0025, 0.9999], ["Ga", 0.6623, 0.3313, 0.0004], ["Ga", 0.8296, 0.6631, 0.0002], ["Ga", 0.8297, 0.1626, 0.0009], ["N", 0.161, 0.6687, 0.0158], ["N", 0.3354, 0.0015, 0.0142], ["N", 0.1658, 0.1672, 0.0132], ["N", 0.3283, 0.4985, 0.0148], ["N", 0.4992, 0.8348, 0.0145], ["N", 0.4969, 0.3312, 0.0143], ["N", 0.6628, 0.6626, 0.0144], ["N", 0.8334, 0.9995, 0.0152], ["N", 0.6675, 0.1689, 0.0147], ["N", 0.8292, 0.4972, 0.0141], ["N", 0.995, 0.8333, 0.0138], ["N", 0.9973, 0.3339, 0.0132], ["Ga", 0.1654, 0.6671, 0.0584], ["Ga", 0.334, 0.0003, 0.0574], ["Ga", 0.1667, 0.1665, 0.0573], ["Ga", 0.3327, 0.4994, 0.0582], ["Ga", 0.5008, 0.8345, 0.0578], ["Ga", 0.4996, 0.3326, 0.0576], ["Ga", 0.6665, 0.6665, 0.0576], ["Ga", 0.8337, 0.9998, 0.0579], ["Ga", 0.6668, 0.167, 0.0578], ["Ga", 0.8327, 0.4996, 0.0576], ["Ga", 0.9994, 0.8334, 0.0574], ["Ga", 0.9996, 0.3335, 0.0574], ["N", 0.0, 0.5, 0.0718], ["N", 0.1667, 0.8333, 0.0718], ["N", 0.0, 0.0, 0.0718], ["N", 0.1667, 0.3333, 0.0718], ["N", 0.3333, 0.6667, 0.0718], ["N", 0.3333, 0.1667, 0.0718], ["N", 0.5, 0.5, 0.0718], ["N", 0.6667, 0.8333, 0.0718], ["N", 0.5, 0.0, 0.0718], ["N", 0.6667, 0.3333, 0.0718], ["N", 0.8333, 0.6667, 0.0718], ["N", 0.8333, 0.1667, 0.0718], ["Ga", 0.0, 0.5, 0.1152], ["Ga", 0.1667, 0.8333, 0.1152], ["Ga", 0.0, 0.0, 0.1152], ["Ga", 0.1667, 0.3333, 0.1152], ["Ga", 0.3333, 0.6667, 0.1152], ["Ga", 0.3333, 0.1667, 0.1152], ["Ga", 0.5, 0.5, 0.1152], ["Ga", 0.6667, 0.8333, 0.1152], ["Ga", 0.5, 0.0, 0.1152], ["Ga", 0.6667, 0.3333, 0.1152], ["Ga", 0.8333, 0.6667, 0.1152], ["Ga", 0.8333, 0.1667, 0.1152], ["N", 0.1667, 0.6667, 0.1294], ["N", 0.3333, 1.0, 0.1294], ["N", 0.1667, 0.1667, 0.1294], ["N", 0.3333, 0.5, 0.1294], ["N", 0.5, 0.8333, 0.1294], ["N", 0.5, 0.3333, 0.1294], ["N", 0.6667, 0.6667, 0.1294], ["N", 0.8333, 1.0, 0.1294], ["N", 0.6667, 0.1667, 0.1294], ["N", 0.8333, 0.5, 0.1294], ["N", 0.0, 0.8333, 0.1294], ["N", 1.0, 0.3333, 0.1294], ["Ga", 0.1667, 0.6667, 0.1728], ["Ga", 0.3333, 1.0, 0.1728], ["Ga", 0.1667, 0.1667, 0.1728], ["Ga", 0.3333, 0.5, 0.1728], ["Ga", 0.5, 0.8333, 0.1728], ["Ga", 0.5, 0.3333, 0.1728], ["Ga", 0.6667, 0.6667, 0.1728], ["Ga", 0.8333, 1.0, 0.1728], ["Ga", 0.6667, 0.1667, 0.1728], ["Ga", 0.8333, 0.5, 0.1728], ["Ga", 0.0, 0.8333, 0.1728], ["Ga", 1.0, 0.3333, 0.1728], ["N", 0.0, 0.5, 0.187], ["N", 0.1667, 0.8333, 0.187], ["N", 0.0, 0.0, 0.187], ["N", 0.1667, 0.3333, 0.187], ["N", 0.3333, 0.6667, 0.187], ["N", 0.3333, 0.1667, 0.187], ["N", 0.5, 0.5, 0.187], ["N", 0.6667, 0.8333, 0.187], ["N", 0.5, 0.0, 0.187], ["N", 0.6667, 0.3333, 0.187], ["N", 0.8333, 0.6667, 0.187], ["N", 0.8333, 0.1667, 0.187], ["Ga", 0.0, 0.5, 0.2304], ["Ga", 0.1667, 0.8333, 0.2304], ["Ga", 0.0, 0.0, 0.2304], ["Ga", 0.1667, 0.3333, 0.2304], ["Ga", 0.3333, 0.6667, 0.2304], ["Ga", 0.3333, 0.1667, 0.2304], ["Ga", 0.5, 0.5, 0.2304], ["Ga", 0.6667, 0.8333, 0.2304], ["Ga", 0.5, 0.0, 0.2304], ["Ga", 0.6667, 0.3333, 0.2304], ["Ga", 0.8333, 0.6667, 0.2304], ["Ga", 0.8333, 0.1667, 0.2304], ["N", 0.1667, 0.6667, 0.2446], ["N", 0.3333, 1.0, 0.2446], ["N", 0.1667, 0.1667, 0.2446], ["N", 0.3333, 0.5, 0.2446], ["N", 0.5, 0.8333, 0.2446], ["N", 0.5, 0.3333, 0.2446], ["N", 0.6667, 0.6667, 0.2446], ["N", 0.8333, 1.0, 0.2446], ["N", 0.6667, 0.1667, 0.2446], ["N", 0.8333, 0.5, 0.2446], ["N", 0.0, 0.8333, 0.2446], ["N", 1.0, 0.3333, 0.2446], ["H", 0.3333, 1.0, 0.2672], ["H", 0.1667, 0.1667, 0.2672], ["H", 0.3333, 0.5, 0.2672], ["H", 0.5, 0.8333, 0.2672], ["H", 0.6667, 0.6667, 0.2672], ["H", 0.6667, 0.1667, 0.2672], ["H", 0.8333, 0.5, 0.2672], ["H", 0.0, 0.8333, 0.2672], ["H", 1.0, 0.3333, 0.2672], ["N", 0.0128, 0.9915, 0.667], ["O", 0.3359, 0.6869, 0.6595], ["O", 0.2958, 0.6489, 0.9635], ["O", 0.4562, 0.9897, 0.8558], ["O", 0.8305, 0.1395, 0.9594], ["O", 0.296, 0.9235, 0.8025], ["Al", 0.654, 0.6621, 0.6835], ["O", 0.3315, 0.1645, 0.9581], ["O", 0.6498, 0.3266, 0.958], ["O", 0.0045, 0.0187, 0.9564], ["Al", 0.8186, 0.1528, 0.886], ["O", 0.8299, 0.0492, 0.855], ["Hf", 0.7892, 0.6462, 0.8166], ["O", 0.8086, 0.3622, 0.7646], ["O", 0.911, 0.8588, 0.7179], ["Hf", 0.1385, 0.6288, 0.8135], ["Al", 0.8552, 0.9969, 0.6818], ["O", 0.6566, 0.5292, 0.7094], ["Al", 0.5748, 0.1199, 0.8794], ["Hf", 0.5942, 0.5886, 0.8823], ["Hf", 0.4598, 0.3214, 0.9291], ["O", 0.3842, 0.4609, 0.7419], ["O", 0.9971, 0.6166, 0.9056], ["O", 0.5647, 0.1788, 0.8036], ["Hf", 0.8811, 0.2203, 0.7449], ["N", 0.9399, 0.6078, 0.7135], ["O", 0.2714, 0.592, 0.7107], ["N", 0.8205, 0.6701, 0.7696], ["O", 0.5659, 0.9103, 0.8097], ["Hf", 0.5971, 0.5808, 0.7492], ["O", 0.525, 0.1981, 0.9072], ["Hf", 0.1808, 0.991, 0.9274], ["N", 0.4749, 0.0004, 0.6682], ["O", 0.0077, 0.0784, 0.8077], ["O", 0.4164, 0.8695, 0.7316], ["N", 0.4925, 0.4555, 0.8473], ["Hf", 0.3085, 0.3026, 0.8672], ["O", 0.8562, 0.1857, 0.7959], ["Al", 0.6415, 0.1841, 0.934], ["Hf", 0.4938, 0.3421, 0.8113], ["N", 0.709, 0.7866, 0.9], ["O", 0.9407, 0.4543, 0.6598], ["N", 0.9961, 0.8827, 0.9042], ["Al", 0.1793, 0.1213, 0.6829], ["O", 0.8079, 0.6461, 0.6643], ["Hf", 0.7791, 0.4468, 0.6909], ["O", 0.2799, 0.1778, 0.9037], ["N", 0.6823, 0.8392, 0.9593], ["N", 0.345, 0.1825, 0.6666], ["Hf", 0.3775, 0.7964, 0.8786], ["Hf", 0.8626, 0.8923, 0.8704], ["O", 0.8071, 0.309, 0.9162], ["Al", 0.9104, 0.8566, 0.7563], ["Hf", 0.505, 0.6848, 0.8145], ["Hf", 0.0805, 0.2963, 0.8063], ["O", 0.7101, 0.4372, 0.8196], ["O", 0.8207, 0.6496, 0.9583], ["Al", 0.6649, 0.9753, 0.9425], ["O", 0.6117, 0.2595, 0.7103], ["Al", 0.5025, 0.177, 0.6774], ["O", 0.8073, 0.0413, 0.7166], ["N", 0.1684, 0.8521, 0.9593], ["Hf", 0.1685, 0.0353, 0.8112], ["Hf", 0.3231, 0.8271, 0.6876], ["O", 0.1878, 0.8743, 0.7131], ["Al", 0.4692, 0.0007, 0.8164], ["Hf", 0.2551, 0.5462, 0.7538], ["Hf", 0.9318, 0.5734, 0.7557], ["Hf", 0.2555, 0.8919, 0.755], ["Hf", 0.0443, 0.7601, 0.8711], ["N", 0.0932, 0.3452, 0.7603], ["O", 0.0656, 0.934, 0.8477], ["O", 0.828, 0.6741, 0.8642], ["Hf", 0.8289, 0.4881, 0.9303], ["O", 0.4829, 0.5481, 0.6653], ["O", 0.4532, 0.4681, 0.9608], ["N", 0.7296, 0.7912, 0.8291], ["N", 0.1425, 0.6609, 0.7671], ["O", 0.2682, 0.2513, 0.7925], ["O", 0.7126, 0.8381, 0.6647], ["Al", 0.9826, 0.3334, 0.6754], ["O", 0.2931, 0.6465, 0.91], ["O", 0.0854, 0.9246, 0.7715], ["O", 0.2373, 0.8632, 0.9024], ["O", 0.539, 0.3699, 0.7638], ["O", 0.2908, 0.5691, 0.8033], ["O", 0.1636, 0.1735, 0.7178], ["O", 0.5696, 0.5567, 0.7965], ["O", 0.1603, 0.3094, 0.8471], ["O", 0.1622, 0.3806, 0.6651], ["O", 0.1539, 0.7999, 0.661], ["O", 0.2068, 0.7214, 0.8545], ["Hf", 0.5761, 0.2096, 0.7531], ["O", 0.4638, 0.7026, 0.8582], ["Hf", 0.3039, 0.2534, 0.7488], ["O", 0.9964, 0.5292, 0.9593], ["Hf", 0.6148, 0.8888, 0.7399], ["N", 0.3997, 0.4511, 0.9039], ["O", 0.6582, 0.4875, 0.9107], ["O", 0.6645, 0.0863, 0.7542], ["O", 0.79, 0.916, 0.768], ["N", 0.0021, 0.4295, 0.8216], ["Hf", 0.163, 0.6949, 0.9368], ["Al", 0.9905, 0.1698, 0.9425], ["Al", 0.3195, 0.538, 0.6779], ["O", 0.9918, 0.6867, 0.8229], ["O", 0.3427, 0.1749, 0.8375], ["O", 0.144, 0.3285, 0.9559], ["O", 0.8799, 0.1585, 0.6618], ["N", 0.6424, 0.0377, 0.906], ["N", 0.3677, 0.1046, 0.7516], ["Hf", 0.7956, 0.3127, 0.8173], ["O", 0.5056, 0.7132, 0.767], ["O", 0.9015, 0.3334, 0.7094], ["Hf", 0.7853, 0.982, 0.8108], ["O", 0.9561, 0.1518, 0.9053], ["Hf", 0.3151, 0.5042, 0.9381], ["Hf", 0.8273, 0.8127, 0.9367], ["Hf", 0.9988, 0.7881, 0.6899], ["O", 0.6138, 0.7304, 0.7166], ["O", 0.7336, 0.2232, 0.8587], ["O", 0.5535, 0.0333, 0.9597], ["O", 0.645, 0.3222, 0.6582]]}, "structure_after_r2scan": {"lattice_angstrom": [[9.567, 5.524, 0.0], [-9.567, 5.524, 0.0], [0.0, 0.0, 45.087]], "sites_fractional": [["Ga", 0.9953, 0.4987, 0.6205], ["Ga", 0.1687, 0.8322, 0.6209], ["Ga", 0.0059, 0.9992, 0.6246], ["Ga", 0.1666, 0.3363, 0.6217], ["Ga", 0.3355, 0.6721, 0.6188], ["Ga", 0.3366, 0.1685, 0.625], ["Ga", 0.4977, 0.501, 0.6234], ["Ga", 0.6724, 0.8342, 0.6235], ["Ga", 0.4991, 0.9988, 0.6259], ["Ga", 0.6662, 0.3327, 0.6184], ["Ga", 0.8318, 0.6649, 0.6219], ["Ga", 0.836, 0.1623, 0.6212], ["N", 0.1641, 0.6632, 0.6068], ["N", 0.3348, 0.0009, 0.6082], ["N", 0.1691, 0.1698, 0.6093], ["N", 0.3335, 0.5011, 0.608], ["N", 0.5075, 0.8382, 0.6086], ["N", 0.4981, 0.3366, 0.6078], ["N", 0.6652, 0.6651, 0.6087], ["N", 0.8379, 0.9971, 0.608], ["N", 0.668, 0.1627, 0.6084], ["N", 0.8321, 0.5019, 0.6066], ["N", 0.9996, 0.831, 0.6084], ["N", 0.0001, 0.3329, 0.6074], ["Ga", 0.1658, 0.6664, 0.564], ["Ga", 0.3343, 0.0009, 0.5654], ["Ga", 0.1672, 0.1666, 0.5657], ["Ga", 0.3335, 0.4995, 0.5645], ["Ga", 0.5026, 0.836, 0.5652], ["Ga", 0.4982, 0.3336, 0.5648], ["Ga", 0.6662, 0.6664, 0.5651], ["Ga", 0.8343, 0.9991, 0.5651], ["Ga", 0.6662, 0.1645, 0.565], ["Ga", 0.8334, 0.501, 0.5639], ["Ga", 0.9998, 0.8334, 0.5651], ["Ga", 0.0001, 0.3331, 0.5644], ["N", 0.0, 0.5, 0.5505], ["N", 0.1667, 0.8333, 0.5505], ["N", 0.0, 0.0, 0.5505], ["N", 0.1667, 0.3333, 0.5505], ["N", 0.3333, 0.6667, 0.5505], ["N", 0.3333, 0.1667, 0.5505], ["N", 0.5, 0.5, 0.5505], ["N", 0.6667, 0.8333, 0.5505], ["N", 0.5, 0.0, 0.5505], ["N", 0.6667, 0.3333, 0.5505], ["N", 0.8333, 0.6667, 0.5505], ["N", 0.8333, 0.1667, 0.5505], ["Ga", 0.0, 0.5, 0.5071], ["Ga", 0.1667, 0.8333, 0.5071], ["Ga", 0.0, 0.0, 0.5071], ["Ga", 0.1667, 0.3333, 0.5071], ["Ga", 0.3333, 0.6667, 0.5071], ["Ga", 0.3333, 0.1667, 0.5071], ["Ga", 0.5, 0.5, 0.5071], ["Ga", 0.6667, 0.8333, 0.5071], ["Ga", 0.5, 0.0, 0.5071], ["Ga", 0.6667, 0.3333, 0.5071], ["Ga", 0.8333, 0.6667, 0.5071], ["Ga", 0.8333, 0.1667, 0.5071], ["N", 0.1667, 0.6667, 0.4929], ["N", 0.3333, 1.0, 0.4929], ["N", 0.1667, 0.1667, 0.4929], ["N", 0.3333, 0.5, 0.4929], ["N", 0.5, 0.8333, 0.4929], ["N", 0.5, 0.3333, 0.4929], ["N", 0.6667, 0.6667, 0.4929], ["N", 0.8333, 1.0, 0.4929], ["N", 0.6667, 0.1667, 0.4929], ["N", 0.8333, 0.5, 0.4929], ["N", 0.0, 0.8333, 0.4929], ["N", 1.0, 0.3333, 0.4929], ["Ga", 0.1667, 0.6667, 0.4495], ["Ga", 0.3333, 1.0, 0.4495], ["Ga", 0.1667, 0.1667, 0.4495], ["Ga", 0.3333, 0.5, 0.4495], ["Ga", 0.5, 0.8333, 0.4495], ["Ga", 0.5, 0.3333, 0.4495], ["Ga", 0.6667, 0.6667, 0.4495], ["Ga", 0.8333, 1.0, 0.4495], ["Ga", 0.6667, 0.1667, 0.4495], ["Ga", 0.8333, 0.5, 0.4495], ["Ga", 0.0, 0.8333, 0.4495], ["Ga", 1.0, 0.3333, 0.4495], ["N", 0.0, 0.5, 0.4353], ["N", 0.1667, 0.8333, 0.4353], ["N", 0.0, 0.0, 0.4353], ["N", 0.1667, 0.3333, 0.4353], ["N", 0.3333, 0.6667, 0.4353], ["N", 0.3333, 0.1667, 0.4353], ["N", 0.5, 0.5, 0.4353], ["N", 0.6667, 0.8333, 0.4353], ["N", 0.5, 0.0, 0.4353], ["N", 0.6667, 0.3333, 0.4353], ["N", 0.8333, 0.6667, 0.4353], ["N", 0.8333, 0.1667, 0.4353], ["Ga", 0.0, 0.5, 0.3919], ["Ga", 0.1667, 0.8333, 0.3919], ["Ga", 0.0, 0.0, 0.3919], ["Ga", 0.1667, 0.3333, 0.3919], ["Ga", 0.3333, 0.6667, 0.3919], ["Ga", 0.3333, 0.1667, 0.3919], ["Ga", 0.5, 0.5, 0.3919], ["Ga", 0.6667, 0.8333, 0.3919], ["Ga", 0.5, 0.0, 0.3919], ["Ga", 0.6667, 0.3333, 0.3919], ["Ga", 0.8333, 0.6667, 0.3919], ["Ga", 0.8333, 0.1667, 0.3919], ["N", 0.1667, 0.6667, 0.3777], ["N", 0.3333, 1.0, 0.3777], ["N", 0.1667, 0.1667, 0.3777], ["N", 0.3333, 0.5, 0.3777], ["N", 0.5, 0.8333, 0.3777], ["N", 0.5, 0.3333, 0.3777], ["N", 0.6667, 0.6667, 0.3777], ["N", 0.8333, 1.0, 0.3777], ["N", 0.6667, 0.1667, 0.3777], ["N", 0.8333, 0.5, 0.3777], ["N", 0.0, 0.8333, 0.3777], ["N", 1.0, 0.3333, 0.3777], ["H", 0.3333, 1.0, 0.3551], ["H", 0.1667, 0.1667, 0.3551], ["H", 0.3333, 0.5, 0.3551], ["H", 0.5, 0.8333, 0.3551], ["H", 0.6667, 0.6667, 0.3551], ["H", 0.6667, 0.1667, 0.3551], ["H", 0.8333, 0.5, 0.3551], ["H", 0.0, 0.8333, 0.3551], ["H", 1.0, 0.3333, 0.3551], ["Ga", 0.0013, 0.5039, 0.0003], ["Ga", 0.1678, 0.8374, 0.9997], ["Ga", 0.9998, 0.0014, 0.9997], ["Ga", 0.1659, 0.3337, 0.9999], ["Ga", 0.3311, 0.669, 0.0036], ["Ga", 0.3346, 0.1653, 0.9988], ["Ga", 0.498, 0.4981, 0.0011], ["Ga", 0.6684, 0.8317, 0.9995], ["Ga", 0.5038, 0.0026, 0.9996], ["Ga", 0.6647, 0.3318, 0.0002], ["Ga", 0.832, 0.6633, 0.9999], ["Ga", 0.8316, 0.1631, 0.0008], ["N", 0.1636, 0.6692, 0.0157], ["N", 0.3377, 0.0025, 0.0142], ["N", 0.1681, 0.168, 0.0132], ["N", 0.3307, 0.4985, 0.0148], ["N", 0.5017, 0.8352, 0.0143], ["N", 0.4994, 0.3319, 0.0142], ["N", 0.6654, 0.6631, 0.0143], ["N", 0.8354, 0.0004, 0.0153], ["N", 0.6694, 0.1692, 0.0146], ["N", 0.8317, 0.4978, 0.014], ["N", 0.9972, 0.8339, 0.0137], ["N", 0.9997, 0.3343, 0.0132], ["Ga", 0.1657, 0.6673, 0.0582], ["Ga", 0.3343, 0.0004, 0.0572], ["Ga", 0.1669, 0.1666, 0.0571], ["Ga", 0.3328, 0.4992, 0.058], ["Ga", 0.5011, 0.8346, 0.0575], ["Ga", 0.4998, 0.3327, 0.0574], ["Ga", 0.6668, 0.6665, 0.0574], ["Ga", 0.8338, 0.9998, 0.0578], ["Ga", 0.6669, 0.167, 0.0577], ["Ga", 0.8329, 0.4997, 0.0574], ["Ga", 0.9995, 0.8335, 0.0572], ["Ga", 0.9999, 0.3335, 0.0572], ["N", 0.0, 0.5, 0.0718], ["N", 0.1667, 0.8333, 0.0718], ["N", 0.0, 0.0, 0.0718], ["N", 0.1667, 0.3333, 0.0718], ["N", 0.3333, 0.6667, 0.0718], ["N", 0.3333, 0.1667, 0.0718], ["N", 0.5, 0.5, 0.0718], ["N", 0.6667, 0.8333, 0.0718], ["N", 0.5, 0.0, 0.0718], ["N", 0.6667, 0.3333, 0.0718], ["N", 0.8333, 0.6667, 0.0718], ["N", 0.8333, 0.1667, 0.0718], ["Ga", 0.0, 0.5, 0.1152], ["Ga", 0.1667, 0.8333, 0.1152], ["Ga", 0.0, 0.0, 0.1152], ["Ga", 0.1667, 0.3333, 0.1152], ["Ga", 0.3333, 0.6667, 0.1152], ["Ga", 0.3333, 0.1667, 0.1152], ["Ga", 0.5, 0.5, 0.1152], ["Ga", 0.6667, 0.8333, 0.1152], ["Ga", 0.5, 0.0, 0.1152], ["Ga", 0.6667, 0.3333, 0.1152], ["Ga", 0.8333, 0.6667, 0.1152], ["Ga", 0.8333, 0.1667, 0.1152], ["N", 0.1667, 0.6667, 0.1294], ["N", 0.3333, 1.0, 0.1294], ["N", 0.1667, 0.1667, 0.1294], ["N", 0.3333, 0.5, 0.1294], ["N", 0.5, 0.8333, 0.1294], ["N", 0.5, 0.3333, 0.1294], ["N", 0.6667, 0.6667, 0.1294], ["N", 0.8333, 1.0, 0.1294], ["N", 0.6667, 0.1667, 0.1294], ["N", 0.8333, 0.5, 0.1294], ["N", 0.0, 0.8333, 0.1294], ["N", 1.0, 0.3333, 0.1294], ["Ga", 0.1667, 0.6667, 0.1728], ["Ga", 0.3333, 1.0, 0.1728], ["Ga", 0.1667, 0.1667, 0.1728], ["Ga", 0.3333, 0.5, 0.1728], ["Ga", 0.5, 0.8333, 0.1728], ["Ga", 0.5, 0.3333, 0.1728], ["Ga", 0.6667, 0.6667, 0.1728], ["Ga", 0.8333, 1.0, 0.1728], ["Ga", 0.6667, 0.1667, 0.1728], ["Ga", 0.8333, 0.5, 0.1728], ["Ga", 0.0, 0.8333, 0.1728], ["Ga", 1.0, 0.3333, 0.1728], ["N", 0.0, 0.5, 0.187], ["N", 0.1667, 0.8333, 0.187], ["N", 0.0, 0.0, 0.187], ["N", 0.1667, 0.3333, 0.187], ["N", 0.3333, 0.6667, 0.187], ["N", 0.3333, 0.1667, 0.187], ["N", 0.5, 0.5, 0.187], ["N", 0.6667, 0.8333, 0.187], ["N", 0.5, 0.0, 0.187], ["N", 0.6667, 0.3333, 0.187], ["N", 0.8333, 0.6667, 0.187], ["N", 0.8333, 0.1667, 0.187], ["Ga", 0.0, 0.5, 0.2304], ["Ga", 0.1667, 0.8333, 0.2304], ["Ga", 0.0, 0.0, 0.2304], ["Ga", 0.1667, 0.3333, 0.2304], ["Ga", 0.3333, 0.6667, 0.2304], ["Ga", 0.3333, 0.1667, 0.2304], ["Ga", 0.5, 0.5, 0.2304], ["Ga", 0.6667, 0.8333, 0.2304], ["Ga", 0.5, 0.0, 0.2304], ["Ga", 0.6667, 0.3333, 0.2304], ["Ga", 0.8333, 0.6667, 0.2304], ["Ga", 0.8333, 0.1667, 0.2304], ["N", 0.1667, 0.6667, 0.2446], ["N", 0.3333, 1.0, 0.2446], ["N", 0.1667, 0.1667, 0.2446], ["N", 0.3333, 0.5, 0.2446], ["N", 0.5, 0.8333, 0.2446], ["N", 0.5, 0.3333, 0.2446], ["N", 0.6667, 0.6667, 0.2446], ["N", 0.8333, 1.0, 0.2446], ["N", 0.6667, 0.1667, 0.2446], ["N", 0.8333, 0.5, 0.2446], ["N", 0.0, 0.8333, 0.2446], ["N", 1.0, 0.3333, 0.2446], ["H", 0.3333, 1.0, 0.2672], ["H", 0.1667, 0.1667, 0.2672], ["H", 0.3333, 0.5, 0.2672], ["H", 0.5, 0.8333, 0.2672], ["H", 0.6667, 0.6667, 0.2672], ["H", 0.6667, 0.1667, 0.2672], ["H", 0.8333, 0.5, 0.2672], ["H", 0.0, 0.8333, 0.2672], ["H", 1.0, 0.3333, 0.2672], ["N", 0.018, 0.9908, 0.6668], ["O", 0.3388, 0.6842, 0.6594], ["O", 0.3008, 0.6461, 0.9635], ["O", 0.4664, 0.9894, 0.8558], ["O", 0.8327, 0.1394, 0.9594], ["O", 0.309, 0.9234, 0.8024], ["Al", 0.6599, 0.6597, 0.6834], ["O", 0.3381, 0.1652, 0.9579], ["O", 0.6554, 0.3261, 0.958], ["O", 0.0065, 0.0194, 0.9569], ["Al", 0.8241, 0.1468, 0.8856], ["O", 0.839, 0.0469, 0.8549], ["Hf", 0.8013, 0.6443, 0.8165], ["O", 0.8175, 0.3588, 0.7648], ["O", 0.9236, 0.8586, 0.7185], ["Hf", 0.1518, 0.6288, 0.8136], ["Al", 0.8601, 0.9954, 0.6814], ["O", 0.6616, 0.5258, 0.709], ["Al", 0.583, 0.1203, 0.8794], ["Hf", 0.6049, 0.592, 0.8822], ["Hf", 0.4685, 0.3222, 0.9289], ["O", 0.3956, 0.4607, 0.7419], ["O", 0.005, 0.6144, 0.9053], ["O", 0.575, 0.1764, 0.8033], ["Hf", 0.8907, 0.2165, 0.7453], ["N", 0.9467, 0.6027, 0.7137], ["O", 0.2806, 0.5907, 0.7108], ["N", 0.8338, 0.669, 0.7694], ["O", 0.5763, 0.9086, 0.8095], ["Hf", 0.6079, 0.5801, 0.7493], ["O", 0.5314, 0.1957, 0.9075], ["Hf", 0.1966, 0.9915, 0.9261], ["N", 0.4786, 0.9981, 0.668], ["O", 0.0193, 0.078, 0.8083], ["O", 0.4254, 0.8671, 0.7316], ["N", 0.5031, 0.4605, 0.8466], ["Hf", 0.3204, 0.3067, 0.8669], ["O", 0.8675, 0.1852, 0.7961], ["Al", 0.6489, 0.1835, 0.9343], ["Hf", 0.5066, 0.344, 0.8112], ["N", 0.7243, 0.7902, 0.8999], ["O", 0.9433, 0.4503, 0.6598], ["N", 0.0091, 0.883, 0.9045], ["Al", 0.1844, 0.1193, 0.6832], ["O", 0.8135, 0.646, 0.6643], ["Hf", 0.7835, 0.4424, 0.6914], ["O", 0.2915, 0.1804, 0.9031], ["N", 0.6868, 0.8361, 0.9588], ["N", 0.35, 0.1806, 0.6666], ["Hf", 0.3908, 0.7975, 0.879], ["Hf", 0.877, 0.893, 0.8701], ["O", 0.8123, 0.3084, 0.9162], ["Al", 0.9228, 0.8564, 0.7569], ["Hf", 0.5171, 0.6821, 0.815], ["Hf", 0.0914, 0.2956, 0.8061], ["O", 0.7209, 0.4354, 0.8197], ["O", 0.8268, 0.6488, 0.9582], ["Al", 0.6684, 0.9726, 0.9425], ["O", 0.6197, 0.2557, 0.7104], ["Al", 0.5078, 0.1755, 0.6779], ["O", 0.815, 0.039, 0.7161], ["N", 0.1753, 0.851, 0.9589], ["Hf", 0.1806, 0.0369, 0.8115], ["Hf", 0.3293, 0.825, 0.688], ["O", 0.1936, 0.8683, 0.7137], ["Al", 0.4811, 0.9994, 0.8166], ["Hf", 0.2667, 0.5454, 0.7541], ["Hf", 0.9433, 0.569, 0.756], ["Hf", 0.267, 0.8913, 0.7553], ["Hf", 0.0557, 0.7577, 0.8706], ["N", 0.1036, 0.3459, 0.7603], ["O", 0.0787, 0.9318, 0.8475], ["O", 0.8403, 0.6753, 0.8641], ["Hf", 0.836, 0.4873, 0.9298], ["O", 0.4881, 0.5478, 0.6649], ["O", 0.4577, 0.4681, 0.9608], ["N", 0.742, 0.7898, 0.8287], ["N", 0.155, 0.6608, 0.7669], ["O", 0.2783, 0.2507, 0.7922], ["O", 0.7175, 0.8364, 0.6643], ["Al", 0.9879, 0.3316, 0.6755], ["O", 0.3021, 0.6465, 0.91], ["O", 0.0978, 0.9272, 0.7719], ["O", 0.249, 0.8621, 0.9025], ["O", 0.5491, 0.3678, 0.7634], ["O", 0.3029, 0.5683, 0.8032], ["O", 0.1732, 0.1756, 0.7178], ["O", 0.5829, 0.556, 0.7963], ["O", 0.1723, 0.3128, 0.847], ["O", 0.167, 0.3807, 0.6645], ["O", 0.1598, 0.799, 0.661], ["O", 0.221, 0.7216, 0.8545], ["Hf", 0.5857, 0.2069, 0.7535], ["O", 0.4785, 0.7046, 0.8588], ["Hf", 0.3152, 0.2526, 0.7486], ["O", 0.0018, 0.5279, 0.9593], ["Hf", 0.6255, 0.8875, 0.7402], ["N", 0.4101, 0.4535, 0.9037], ["O", 0.6661, 0.4857, 0.9102], ["O", 0.6746, 0.0839, 0.7544], ["O", 0.8052, 0.9194, 0.7679], ["N", 0.0128, 0.4293, 0.8205], ["Hf", 0.1698, 0.6924, 0.9368], ["Al", 0.9937, 0.1694, 0.9428], ["Al", 0.3249, 0.5364, 0.678], ["O", 0.0042, 0.6848, 0.8231], ["O", 0.3557, 0.1796, 0.8375], ["O", 0.1481, 0.3277, 0.9558], ["O", 0.8847, 0.1574, 0.6614], ["N", 0.6483, 0.0353, 0.9058], ["N", 0.3777, 0.1036, 0.7506], ["Hf", 0.806, 0.3113, 0.8174], ["O", 0.5216, 0.7135, 0.7674], ["O", 0.911, 0.3296, 0.7098], ["Hf", 0.7959, 0.9816, 0.8108], ["O", 0.9613, 0.1497, 0.9056], ["Hf", 0.3206, 0.5025, 0.9375], ["Hf", 0.8399, 0.8158, 0.9368], ["Hf", 0.0057, 0.7849, 0.6907], ["O", 0.6241, 0.7298, 0.7164], ["O", 0.7428, 0.2206, 0.8588], ["O", 0.5569, 0.031, 0.9596], ["O", 0.6484, 0.3213, 0.6583]]}, "definitions": "The barrier for holes is the channel's valence edge less the insulator's, and that for electrons is the insulator's conduction edge less the channel's. By our own rule, the glass's valence edge passes over one filled level for every 20 anions, which in oxides usually puts it 0.2 to 0.7 eV under the highest, and with nitrogen can put it further. Its conduction edge passes over up to as many empty levels that are spread over fewer than ten atoms.", "run_times": ["r²SCAN and HSE06 on the channel's crystal (4 atoms): 11 s on 16 vCPUs (Intel Xeon).", "melt, quench and vibrations of the glass with PET-MAD, 6 runs (107 atoms): 1,385 to 3,462 s each on 4 vCPUs (AMD EPYC, Intel Xeon).", "r²SCAN relaxation of the glass in the DFT code, 6 runs (107 atoms): 176 to 462 s each on 16 vCPUs (AMD EPYC, Intel Xeon).", "levels of the glass in the DFT code, once with HSE06 and twice with dielectric-dependent PBE0, 6 runs (107 atoms): 370 to 725 s each on 16 vCPUs (AMD EPYC, Intel Xeon).", "melt and quench of the insulator on the channel with PET-MAD, 10 runs (291 atoms): 1,362 to 1,567 s each on 16 vCPUs (AMD EPYC).", "r²SCAN relaxation of the stack in the DFT code, 10 runs (381 atoms): 504 to 1,273 s each on 16 vCPUs (Intel Xeon)."]}